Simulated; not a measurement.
{"formula": "CrPd6Sn", "space_group": "P4/mmm", "property": "magnetic ground state among collinear orders", "method": {"name": "r²SCAN", "program": "dft", "known_error": "On metals of V to Ni other than oxides and halides in our tests, it told rightly whether a magnet has a net moment or is an antiferromagnet in 82 of 96, made strong magnets' net moments 14% too large on average, and gave moments to 13 of 22 that have no magnetic order. Its competing phases and elements may have used any of our builds. Put on one zero, their energies agreed within 0.13 meV per atom in nine of ten, but about one magnetic run in fifty ended in another state."}, "notes": ["The moments are spins alone, and a site's is that within a sphere whose radius is about 0.4 of its atom's shortest bond.", "The values with spin–orbit coupling rest on a further run, with no atom moved and the spins started along c. All the others leave it out.", "r²SCAN puts the magnetic metals Cr, Fe and Co too low in energy beside many of their compounds, so one that has been made can seem unstable, most of all where that element is among its competing phases.", "Plain r²SCAN's moments in the antiferromagnetic metals that we tested were about right where the measured ones are large, but 1 to 2 μB too high where those are about 2 μB or less. Plain r²SCAN also gives moments, small or large, to many metals that have no magnetic order."], "caution": "Some of these results are doubtful; see the notes after them.", "values": {"magnetic_order": "antiferromagnetic", "kind_of_order_is_decided_in_this_method": true, "net_moment_μB_per_formula_unit": 0.0, "site_moments_μB": {"Cr": [3.4, -3.4]}, "with_spin_orbit": {"sizes_of_spin_moments_μB": {"Cr": 3.4}}, "without_it_on_the_same_k_points": {"sizes_of_spin_moments_μB": {"Cr": 3.4}}, "list_of_orders": [{"order": "the ground state's order (spins opposed in all of the Cr–Cr pairs at 3.96 Å and none at 7.85 Å)", "energy_meV_per_magnetic_atom": -73}, {"order": "spins opposed in all of the Cr–Cr pairs at 3.96 Å and all at 7.85 Å", "energy_meV_per_magnetic_atom": -36}, {"order": "parallel spins", "energy_meV_per_magnetic_atom": 0}, {"order": "spins opposed in half of the Cr–Cr pairs at 3.96 Å and none at 7.85 Å", "energy_meV_per_magnetic_atom": 8.3}]}, "structure": {"cell": {"a": 3.968, "c": 7.826}, "sites": [["Cr", "1a", 0, 0, 0], ["Pd", "1c", 0.5, 0.5, 0], ["Pd", "1d", 0.5, 0.5, 0.5], ["Pd", "4i", 0, 0.5, 0.2442], ["Sn", "1b", 0, 0, 0.5]], "relaxed_in": "r²SCAN", "starting_structure": "a calculated one from the Alexandria database"}, "ground_state": {"method": "r²SCAN", "program": "dft", "energy_above_hull_meV_per_atom": 21}, "notes_on_the_results": {"notes": ["By their coarse meshes of k-points, the list's energies can be several meV off.", "Spins are opposed in all of the Cr–Cr pairs at 3.97 Å and in none at 5.61 Å. The spins form alternating (110) layers, 2.8 Å apart.", "This is the lowest state found from six collinear starts. The list's distances and energies, per Cr, are from rougher runs with fewer k-points, on the structure relaxed from parallel spins. With the two compared states relaxed and with the full k-points, this state lies 72 meV per Cr below parallel spins. The list leaves out further states, from +14.4 up."]}}